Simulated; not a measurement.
{"formula": "NaSr3NbO6", "space_group": "R-3c", "property": "relaxed structure and formation energy", "method": {"name": "r²SCAN", "program": "dft", "known_error": "On oxides and halides in our tests, it missed measured formation enthalpies by 0.07 eV per atom and volumes by 1% on average. Its competing phases and elements may have used any of our builds. Put on one zero, their energies agreed within 0.13 meV per atom in nine of ten, but about one magnetic run in fifty ended in another state."}, "notes": ["A learned potential took the relaxation's first steps, and DFT finished it. No distortion of lower symmetry was looked for, except any that an order of spins or orbitals brings, so the crystal may be unstable against one.", "The hull is built from a list of measured and predicted phases of these elements, in the same method. Most of those were relaxed by a learned potential and then loosely by DFT, which in a few left the potential's cell as it was.", "In our tests the cohesive energies of 22 transition metals missed by 0.4 eV per atom on average, and a compound carries its elements' errors in proportion.", "The formation energy is relative to bcc Na, fcc Sr (ferromagnetic in r²SCAN, unlike the real metal; the moments lower that metal by about 8 meV per Sr atom), bcc Nb and O₂ molecules.", "Our list of phases has no other structure of this formula, so none was compared.", "In a wide-gap oxide of Ti, V, Nb, Ta, Mo or W, the gap in r²SCAN is typically 0 to 15% below the measured edge of absorption, by our tests."], "values": {"formation_energy_eV_per_atom": -2.979, "energy_above_hull_meV_per_atom": 0, "cohesive_energy_eV_per_atom": 5.7, "band_gap_eV": 3.9, "gap_is_direct": true, "least_direct_gap_eV": 3.9, "density_g_per_cm3": 4.93, "volume_Å3_per_atom": 14.53, "magnetic_order": "none", "dimensions_of_bonding": 3, "is_polar": false, "nearest_neighbours_Å": {"Nb–O": 2.01, "Na–O": 2.39, "Sr–O": 2.53}, "neighbours": {"Na": "6 O at 2.39 Å [distorted NaO₆ trigonal prism]", "Sr": "8 O (2 at 2.53, 4 at 2.62 and 2 at 2.89 Å)", "Nb": "6 O at 2.01 Å [NbO₆ octahedron]", "O": "1 Nb at 2.01 Å, 1 Na at 2.39 Å and 4 Sr (1 at 2.53, 2 at 2.62 and 1 at 2.89 Å)"}, "shortest_distances_of_other_pairs_Å": {"Na–Nb": 2.89, "Sr–Nb": 3.32, "Na–Sr": 3.44, "Sr–Sr": 3.71}, "lowest_mixture_of_other_formulas": [{"formula": "Sr6Nb2O11", "space_group": "P1", "share_of_atoms": 0.576, "formation_energy_eV_per_atom": -3.145, "structure_is_from": "Alexandria"}, {"formula": "Na3NbO4", "space_group": "C2/m", "share_of_atoms": 0.242, "formation_energy_eV_per_atom": -2.438, "structure_is_from": "the Materials Project"}, {"formula": "SrO", "space_group": "Fm-3m", "share_of_atoms": 0.182, "formation_energy_eV_per_atom": -2.976, "structure_is_from": "the Materials Project"}], "energy_above_that_mixture_meV_per_atom": -36}, "structure": {"cell": {"a": 9.781, "c": 11.579}, "sites": [["Na", "6a", 0, 0, 0.25], ["Sr", "18e", 0.3522, 0, 0.25], ["Nb", "6b", 0, 0, 0], ["O", "36f", 0.0256, 0.1792, 0.4004]], "relaxed_in": "r²SCAN", "before_relaxation": {"source": "a calculated one from the Materials Project", "space_group": "R-3c", "cell": {"a": 9.892, "c": 11.723}, "sites": [["Na", "6a", 0, 0, 0.25], ["Sr", "18e", 0.3508, 0, 0.25], ["Nb", "6b", 0, 0, 0], ["O", "36f", 0.0273, 0.1809, 0.4003]]}}, "notes_on_the_results": {"notes": ["Through its 6 O, Na shares faces with 2 Nb, edges with 9 Sr, and corners with 6 Sr. Through its 8 O, Sr shares faces with 4 Sr and 2 Nb, edges with 3 Na and 4 Sr, and corners with 2 Na, 4 Sr and 2 Nb. Through its 6 O, Nb shares faces with 2 Na and 6 Sr, and corners with 6 Sr.", "The relaxed crystal is itself among the listed phases, one from the Materials Project, and the Materials Project or the COD lists a sample in its space group.", "No moments survive from a start with parallel spins.", "The band gap is direct, at the zone-boundary point k = (0.5, 0.5, 0). Here k is in the reciprocal axes of the conventional cell."]}, "run_times": {"relaxation_and_ground_state": ["r²SCAN single point, 2 runs (22 atoms): 16 s (32 k-points, spin-polarised) and 16 s (128 k-points) on 4 vCPUs (AMD EPYC).", "r²SCAN relaxation (22 atoms, 32 k-points, 5 steps): 20 s on 4 vCPUs (AMD EPYC).", "r²SCAN single point with band energies, 2 runs (22 atoms, 32 k-points): 8 s (bands at 42 k-points) and 11 s (bands at 61 k-points) on 16 vCPUs (AMD EPYC).", "r²SCAN single point with band energies (22 atoms, 32 k-points, bands at 26 k-points): 18 s on 4 vCPUs (AMD EPYC).", "Together these used 9.7 vCPU-minutes."]}}